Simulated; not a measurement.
{"formula": "SrPt2Sn2", "space_group": "P4/nmm", "property": "Bader charges", "method": {"name": "r²SCAN, with Bader's analysis of the density", "program": "our DFT code", "known_error": "In our tests on over 100 crystals, our DFT code's and VASP's mean charges of an element differed by 0.01 e in the median, and by about 0.3 e at most, in perchlorates, where our DFT code's match a calculation with all the electrons."}, "notes": ["Sites are numbered by element in the order of the structure's list, and are given only where an element's atoms differ by 0.05 e or more.", "A Bader charge is not an oxidation state: in a salt it's usually smaller, and in an alloy it also counts how the atoms share the space.", "Our own script averages the atoms' charges, and gives any maximum of the density on a bond between two like atoms of a non-metal or metalloid to those atoms.", "Electrons between the atoms, as in an electride, count as an atom's unless the density has a maximum there.", "The values leave out spin–orbit coupling."], "caution": "The crystal's structure or ground state is in some doubt; see the notes after the results.", "values": {"mean_charges_e": {"Sr": 1.45, "Pt": -1.26, "Sn": 0.54}, "charges_of_unlike_sites_e": {"Pt1": -1.07, "Pt2": -1.45, "Sn1": 0.51, "Sn2": 0.56}, "mean_basin_volumes_Å3": {"Sr": 19.2, "Pt": 27.2, "Sn": 21.2}}, "structure": {"origin_choice": 2, "cell": {"a": 4.666, "c": 10.645}, "sites": [["Sr", "2c", 0.25, 0.25, 0.2438], ["Pt", "2a", 0.75, 0.25, 0], ["Pt", "2c", 0.25, 0.25, 0.6271], ["Sn", "2b", 0.75, 0.25, 0.5], ["Sn", "2c", 0.25, 0.25, 0.8767]], "relaxed_in": "r²SCAN", "starting_structure": "a calculated one from the Open Quantum Materials Database"}, "ground_state": {"method": "r²SCAN", "program": "our DFT code", "energy_above_hull_meV_per_atom": 11, "magnetic_order": "none"}, "notes_on_the_results": {"notes": ["The remaining notes are on the crystal's structure and ground state.", "The crystal lies 11 meV per atom above another structure of this formula, one from OQMD in space group P2_1/m."]}, "run_times": {"this_property": ["Our DFT code, r²SCAN single point with Bader charges (10 atoms, 384 k-points): 25 s on 4 vCPUs (AMD EPYC)."]}}